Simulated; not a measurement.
{"property": "capture of carriers at a defect's level", "host": "β-Ga₂O₃", "formula": "Ga2O3", "space_group": "C2/m", "defect": "C on a site of O next to Mg on a site of Ga", "symbol": "C_O–Mg_Ga", "level": "(+1/0)", "lies_on": "site 1 of O's 3 kinds (3 Ga at a mean 1.91 Å in the crystal) and site 2 of Ga's 2 kinds (6 O at a mean 2.00 Å in the crystal)", "series": ["Capture at the levels of C_O–Mg_Ga in β-Ga₂O₃", "Capture at the (+1/0) level of C_O in β-Ga₂O₃, alone and with a neighbouring defect", "Capture at the (+1/0) level of Mg_Ga in β-Ga₂O₃, alone and with a neighbouring defect"], "method": "Every value is calculated by DFT, and not measured, in our plane-wave PAW DFT code. Each is under its method's name: the screened hybrid HSE06; DD-r²SCAN, which is r²SCAN with a share of 1/ε∞ = 0.265 of unscreened exact exchange; the middle-range hybrid HISS; or plain r²SCAN, whose gap is too narrow. The cell has 170 sites, on r²SCAN's lattice, with one mean-value k-point and smooth cutoffs centred on 510 eV (HSE06 and HISS) and 540 eV (DD-r²SCAN and r²SCAN). Each charge's start came from a search of many sites, shapes and spins in r²SCAN and HSE06, on an earlier build. HSE06 relaxed those starts. To find two states that a downhill path joins, one charge's structure is then given the other charge and relaxed. Each method relaxed both states at those spins, and followed each along the line through the minima, with closed shells kept unpolarised. Lower electronic states were searched for at both minima's structures, and not at the other points. The points take a looser SCF tolerance than the default, which moved a test's energy by under 0.2 meV. Where the carrier leaves its orbital on the defect, the difference of the two curves is extended as a straight line. Levels have Kumagai and Oba's correction (Phys. Rev. B 89, 195205), and count from that method's own band edges. The ions beyond the cell are added, as a second vibration that a point charge displaces, to the relaxation energies, Huang–Rhys factors, light, barriers and cross-sections. Cross-sections follow Alkauskas, Yan and Van de Walle (Phys. Rev. B 90, 075202), on each method's anharmonic curves. All take HSE06's electron–phonon coupling with the bands within 26 meV of the edge, uncorrected for the cell's charge, and a point charge's Sommerfeld factor at HSE06's harmonic mean mass. That analysis is by our own code. There is no spin–orbit coupling, dispersion term, vibrational entropy or narrowing of the gap by vibrations.", "lab_check": {"result": "This kind missed most of the marks that were set before it was compared with measurements. Only its levels passed. The figures are HSE06's, mostly for Si, Ge and GaN, and no gate oxide or silicon nitride was checked.", "levels": "Passed in HSE06 and DD-r²SCAN, and missed in the other two. 55 of 57 were found, and missed by 0.13 eV on average (10% of the gap), and by up to 0.67. DD-r²SCAN's missed by 0.13, HISS's by 0.18 and r²SCAN's by 0.28. Differences within a host missed by 0.14 eV, which is 90% of their mean size, though those over 0.2 eV had the right sign in 93% of pairs. The only three in oxides (Ga₂O₃ and ZnO) were all about 0.4 eV too shallow (34 to 71% of their depth). HSE06's gaps of GaN and AlN are 8% too narrow, and the other hybrids' 5 to 16% too wide. Oxides' gaps may be further off.", "relaxation_energies": "Missed. 20 were too large by 0.17 eV on average (53% of the measured mean), as an offset and not a factor, and the other hybrids' were larger still. In GaN about 0.07 eV of that comes from how the measured ones are defined. Changes within a host were good to 28%, and those over 0.1 eV had the right sign in 96% of pairs. Ten phonon energies were 37% too low, largely as they leave out the ions beyond the cell.", "light": "Missed. All 16 energies were too low, by 0.45 eV on average (17%; DD-r²SCAN's missed by 12% and HISS's by 11%) and by up to 1.3 in ZnO, though changes over 0.2 eV within a host all had the right sign. Ten widths in GaN were within 11% on average, but their order was unreliable.", "cross_sections": "Missed badly. 30 of 44 got a value. The 16 that release under three times their relaxation energy were off by a median factor of 10, and by up to 10⁵. The other 14 were off by a median factor of about 6,000, and by up to 10¹⁰ or more, nearly all too low, as were all 7 at attractive centres.", "barriers": "Missed. The cross-sections' own had a value for only 11, which missed by 0.02 eV on average, or as much as their size. Of the 16 classical barriers on the curves, 8 were under 0.1 eV, and the rest were 0.12 to 2.3 eV. So a high barrier or a small cross-section here doesn't show that the real capture is slow."}, "known_error": "A random sample, of 69 levels of 25 defects, was repeated in HSE06 in a cell about twice as large, at one k-point. In gaps over 2 eV the levels moved by 0.3% of the gap on average, the relaxation energies by 1.5% of their mean and the barriers by 5% of theirs. In narrower gaps those were 1.3%, 7% and 27%, the last mostly in a few cases. Cross-sections typically moved under twofold, but at worst by over 10⁵ (in Ge). By the later, fuller set of those repeats, about one in nine distances between the minima, and one in seven Huang–Rhys factors, moved by 10% or more. Searching 26 crossings in all coordinates changed their barriers by about 20% of their mean, and lowered 5 by over 0.1 eV. In a small cell, VASP's HSE06 repeated 172 sums of the two relaxation energies to 0.3% of their mean in the wider gaps, and to 0.5% in the narrower. In one more it ended in another electronic state, and was 55% higher. A barrier that rests on an extended curve is rough. Searching 61 defects again, with three times the random moves, found a lower state at 7 of their 183 stable charges (4%).", "definitions": "Q is the mass-weighted distance along the straight line from the higher charge's minimum (x = 0) to the lower's (x = 1). A charge's relaxation energy is its energy at the other's structure above its own minimum. Its phonon energy is from the cell's curvature along Q about that minimum, and its Huang–Rhys factor counts the phonons in its relaxation. A barrier on the curves is the least classical energy at which the two states meet, with the carrier at its band's edge. Tunnelling or a crossing off the line can make a real activation energy far lower, and a repulsive centre's field adds to it. Marcus's is (released − λ)²/4λ, for the mean relaxation energy λ, where the two are within twofold. A capture is inverted if it releases more than the final charge's relaxation energy. Light's energies are vertical ones, between the level and that band's edge. They're given where they lie in the gap and both charges keep the carrier on the defect, and don't show that it glows. A width is at half height, for a Gaussian. It takes one vibration along the line for all those in the cell, and so is narrower than they would give wherever soft and stiff ones both take part. A cross-section is for direct capture by many phonons alone, into one final structure, and is the coefficient over √(3kT/m), with the density-of-states mass. It leaves out capture through excited or hydrogen-like states, other vibrations, Auger capture and light, so a real one can be far larger. The carrier is taken to be in its band, though many oxides trap holes by themselves. A host's atom between the sites, with an empty site beside it, has sometimes just swung aside by about 1 Å, with its bonds whole. A small v is a vacancy.", "notes_with_values_in_HSE06_unless_they_name_another_method": ["In this host HSE06 traps a hole with no defect, about 0.24 eV from its band's edge. So a defect binds one only by as much as its level is deeper than that."], "band_gap_eV": {"HSE06": 4.21, "DD-r²SCAN": 5.54, "HISS": 5.39, "r²SCAN": 3.02}, "level_above_valence_band_eV": {"HSE06": 3.11, "DD-r²SCAN": 3.73, "HISS": 3.75, "r²SCAN": 2.14}, "distance_between_the_minima_u½Å": {"HSE06": 2.62, "DD-r²SCAN": 2.69, "HISS": 2.7, "r²SCAN": 2.56}, "longest_move_of_an_atom_Å": {"HSE06": 0.15, "DD-r²SCAN": 0.17, "HISS": 0.17, "r²SCAN": 0.15}, "part_of_each_relaxation_energy_from_ions_beyond_the_cell_eV": 0.3, "states": [{"charge": 1, "net_spin_μB": 0, "structure_in_HSE06": "One O lies between the sites, with 1 C at 1.27 Å and 2 Ga at 2.00 to 2.45 Å. One C lies 0.93 Å from a 3-fold site of O, with 1 O at 1.27 Å and 2 Ga at 2.00 to 2.08 Å. One Mg lies on a 6-fold site of Ga, with 5 O at 1.96 to 2.10 Å. A 3-fold site of O is empty, 1.04 Å from the O, 2.22 Å from the C and 4.94 Å from the Mg.", "relaxation_energy_eV": {"HSE06": 1.4, "DD-r²SCAN": 1.49, "HISS": 1.52, "r²SCAN": 1.3}, "phonon_energy_meV": {"HSE06": 38, "DD-r²SCAN": 39, "HISS": 39, "r²SCAN": 38}, "Huang_Rhys_factor": {"HSE06": 33.0, "DD-r²SCAN": 34.0, "HISS": 35.0, "r²SCAN": 30.0}}, {"charge": 0, "net_spin_μB": 1, "structure_in_HSE06": "One C lies 0.83 Å from a 3-fold site of O, with 1 O at 1.42 Å and 2 Ga at 1.93 to 2.03 Å. One Mg lies on a 6-fold site of Ga, with 5 O at 1.98 to 2.10 Å. Those two atoms are 2.74 Å apart. Of the host's other atoms, these have drawn apart: O–Ga from 1.94 to 3.06 Å.", "relaxation_energy_eV": {"HSE06": 1.34, "DD-r²SCAN": 1.41, "HISS": 1.44, "r²SCAN": 1.25}, "phonon_energy_meV": {"HSE06": 36, "DD-r²SCAN": 36, "HISS": 36, "r²SCAN": 35}, "Huang_Rhys_factor": {"HSE06": 33.0, "DD-r²SCAN": 35.0, "HISS": 35.0, "r²SCAN": 31.0}}], "electron_capture": {"reaction": "C_O–Mg_Ga(+1) + e⁻ → C_O–Mg_Ga(0)", "centre": "attractive", "energy_released_eV": {"HSE06": 1.1, "DD-r²SCAN": 1.82, "HISS": 1.64, "r²SCAN": 0.88}, "barrier_on_the_curves_eV": {"HSE06": 0.01, "DD-r²SCAN": 0.03, "HISS": 0.01, "r²SCAN": 0.03}, "Marcus's_barrier_eV": {"HSE06": 0.01, "DD-r²SCAN": 0.02, "HISS": 0.0, "r²SCAN": 0.03}, "emitted_light_eV": {"DD-r²SCAN": 0.4, "HISS": 0.2}, "absorbed_light_that_frees_the_carrier_eV": {"HSE06": 2.5, "DD-r²SCAN": 3.31, "HISS": 3.17, "r²SCAN": 2.19}, "doubts_on_the_cross_section": "The coupling along the line is very weak, as it is where symmetry forbids it, so other vibrations, or a band just past the edge, may carry the capture. An attractive centre often captures much faster through its hydrogen-like states.", "direct_multiphonon_cross_section_at_300_K_cm²": {"HSE06": 2.4e-17, "DD-r²SCAN": 1.9e-17, "HISS": 3.5e-17, "r²SCAN": 1.2e-17}, "its_range_among_the_hybrids_in_decades": 0.3, "in_HSE06": {"coupling_eV_per_u½Å": 0.0008, "coupling_taken_at": "C_O–Mg_Ga(0)", "Sommerfeld_factor_at_300_K": 7.7, "coefficient_at_300_K_cm³_per_s": 5.5e-10, "cross_section_cm²": {"150 K": 5.2e-17, "450 K": 1.5e-17}, "its_activation_energy_near_300_K_eV": -0.03}}, "hole_capture": {"reaction": "C_O–Mg_Ga(0) + h⁺ → C_O–Mg_Ga(+1)", "centre": "neutral", "energy_released_eV": {"HSE06": 3.11, "DD-r²SCAN": 3.73, "HISS": 3.75, "r²SCAN": 2.14}, "Marcus's_barrier_eV": {"HSE06": 0.55, "DD-r²SCAN": 0.89, "HISS": 0.87, "r²SCAN": 0.14}, "emitted_light_eV": {"HSE06": 1.71, "DD-r²SCAN": 2.23, "HISS": 2.23, "r²SCAN": 0.83}, "its_width_at_0_K_eV": {"HSE06": 0.59, "DD-r²SCAN": 0.6, "HISS": 0.61, "r²SCAN": 0.56}, "absorbed_light_that_frees_the_carrier_eV": {"DD-r²SCAN": 5.14, "HISS": 5.19}, "direct_multiphonon_cross_section_at_300_K_cm²": {"HSE06": 5.9e-21, "DD-r²SCAN": 3.6e-24, "HISS": 8.3e-24, "r²SCAN": 7.7e-17}, "its_range_among_the_hybrids_in_decades": 3.2, "in_HSE06": {"coupling_eV_per_u½Å": 0.011, "coupling_taken_at": "C_O–Mg_Ga(+1)", "Sommerfeld_factor_at_300_K": 1.0, "coefficient_at_300_K_cm³_per_s": 3.6e-14, "cross_section_cm²": {"150 K": 6.4e-22, "450 K": 5.5e-20}, "its_activation_energy_near_300_K_eV": 0.13}}, "agreement_between_methods": {"the_level_lies": {"in the gap's upper half": "HSE06, DD-r²SCAN, HISS and r²SCAN"}, "the_lower_barrier_on_the_curves_is": {"the electron's": "HSE06, DD-r²SCAN, HISS and r²SCAN"}, "the_electron's_capture_is": {"not inverted": "HSE06 and r²SCAN", "inverted": "DD-r²SCAN and HISS"}, "the_hole's_capture_is": {"inverted": "HSE06, DD-r²SCAN, HISS and r²SCAN"}, "range_of_λ_among_the_hybrids_as_percent_of_its_mean": 8}, "atoms_in_HSE06": {"orbital_that_takes_the_carrier": "By Löwdin's projections at x = 0.5 and one k-point, which can make like atoms differ, it has 62% on C1 (mostly p) and 17% on O1 (mostly p), and 1% on the half of the atoms that is furthest from the defect.", "bonds_and_near_distances_that_change_most_Å_from_+1_to_0": ["Ga4–O1 2.446 → 2.172", "O1–C1 1.272 → 1.420", "Ga1–O1 1.995 → 1.906", "O8–Ga4 1.926 → 2.003", "O5–Ga6 2.122 → 2.046", "O3–Mg1 1.998 → 2.072"], "columns": "atom | place at x = 0, in Å from the defect's middle | move to x = 1, in Å | moments at x = 0 and 1, in μB | Bader charges likewise", "nearest_atoms": ["O1 | 0.68 0.59 -0.41 | 0.08 -0.01 -0.11 | 0.00 0.14 | -1.27 -1.25", "C1 | -0.52 0.27 -0.13 | 0.00 -0.15 0.02 | 0.00 0.58 | 0.18 -0.42", "Mg1 | -1.49 -2.00 1.56 | 0.07 0.06 -0.09 | 0.00 0.04 | 1.75 1.75", "O2 | -3.35 -1.86 0.99 | 0.01 0.00 -0.01 | 0.00 0.00 | -1.40 -1.40", "Ga1 | 1.86 1.11 1.11 | -0.04 -0.02 -0.13 | 0.00 0.01 | 1.96 1.97", "Ga2 | -1.56 -0.37 -1.71 | 0.00 -0.01 0.06 | 0.00 0.05 | 1.79 1.76", "O3 | -1.58 -3.51 2.86 | 0.00 0.02 -0.03 | 0.00 0.00 | -1.40 -1.39", "O4 | -1.05 -3.43 0.21 | 0.01 -0.02 -0.02 | 0.00 0.01 | -1.40 -1.40", "O5 | 0.48 -1.83 2.07 | 0.04 -0.04 0.05 | 0.00 0.02 | -1.40 -1.41", "Ga3 | -1.43 1.20 1.49 | 0.07 -0.02 -0.10 | 0.00 0.04 | 1.93 1.89", "O6 | -1.60 -0.32 2.80 | 0.02 0.00 -0.01 | 0.00 0.00 | -1.40 -1.40", "Ga4 | 1.70 -0.55 -2.33 | -0.08 0.04 0.13 | 0.00 0.01 | 2.02 2.04", "Ga5 | 1.73 2.84 -2.39 | -0.02 -0.01 0.02 | 0.00 0.00 | 2.01 2.01", "O7 | 1.86 1.14 -3.47 | -0.02 0.01 0.01 | 0.00 0.00 | -1.34 -1.34", "Ga6 | 0.29 -3.40 3.48 | 0.00 0.01 -0.01 | 0.00 0.00 | 2.05 2.05", "O8 | 1.86 -1.95 -3.64 | -0.01 0.03 0.04 | 0.00 0.00 | -1.35 -1.35"]}, "curves_in_HSE06": {"columns": "x | Q in u½Å | the cell's energy in eV above its own minimum, of C_O–Mg_Ga(+1) | of C_O–Mg_Ga(0). Brackets mark a point that the curve leaves out, as one charge's electrons are changing their state there or before it, and a dash one that wasn't obtained.", "points": ["-1.42 | -3.71 | 2.597 | –", "-1.05 | -2.75 | 1.405 | –", "-0.70 | -1.82 | 0.608 | –", "-0.35 | -0.91 | 0.148 | (1.611)", "0.00 | 0.00 | 0.000 | 1.042", "0.25 | 0.66 | 0.074 | 0.587", "0.50 | 1.31 | 0.288 | 0.261", "0.75 | 1.97 | 0.636 | 0.065", "1.00 | 2.62 | 1.107 | 0.000", "1.37 | 3.58 | 2.006 | 0.142", "1.75 | 4.60 | 3.200 | 0.607", "2.14 | 5.60 | 4.602 | 1.415", "2.52 | 6.61 | (6.197) | 2.626"]}, "host_crystal": {"primitive_cell_Å": ["0.0000 3.0398 0.0000", "-1.3888 0.0000 5.6410", "6.1283 -1.5199 0.0022"], "supercell_matrix": [[-2, -2, -1], [-4, 1, 0], [1, -1, -2]], "nearest_image_Å": 12.6, "means_over_directions_in_r²SCAN": {"optical_permittivity": 3.78, "static_permittivity": 11.0, "mean_longitudinal_optical_phonon_meV": 80}, "masses_of_one_band_and_valley_in_HSE06": {"electron": {"density_of_states": 0.27, "harmonic_mean": 0.27}, "hole": {"density_of_states": 3.7, "harmonic_mean": 3.6}}}, "run_times": ["HSE06 relaxation and search for lower electronic states in our DFT code, 3 runs (170 atoms): 24 to 35 s each on one H100.", "HSE06 in our DFT code: both charges' relaxations, the points of both curves, and the searches for lower electronic states (170 atoms): 195 s on one H100.", "HSE06 relaxation of the perfect supercell, and band edges in the primitive cell, in our DFT code (170 atoms): 19 s on one H200.", "HSE06 electron–phonon couplings with the band edges in our DFT code (170 atoms): 163 s on one H100.", "DD-r²SCAN in our DFT code: both charges' relaxations, the points of both curves, and the searches for lower electronic states (170 atoms): 315 s on one H100.", "DD-r²SCAN relaxation of the perfect supercell, and band edges in the primitive cell, in our DFT code (170 atoms): 17 s on one H200.", "HISS in our DFT code: both charges' relaxations, the points of both curves, and the searches for lower electronic states (170 atoms): 346 s on one H100.", "HISS relaxation of the perfect supercell, and band edges in the primitive cell, in our DFT code (170 atoms): 51 s on one H200.", "r²SCAN in our DFT code: both charges' relaxations, the points of both curves, and the searches for lower electronic states (170 atoms): 1,202 s on 32 vCPUs (Intel Xeon 6975P-C).", "r²SCAN relaxation of the perfect supercell, and band edges in the primitive cell, in our DFT code (170 atoms): 20 s on 32 vCPUs (AMD EPYC)."]}